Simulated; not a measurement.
{"stack_from_the_bottom_up": "Al(111) | about 15 O atoms per nm² | Al(111)", "subject": "The electrical resistance and the adhesion of a join that holds foreign atoms, such as an etch, a precursor or the air leaves, as at the floor of a via in a chip's wiring.", "series": ["Conductors on both sides of about 15 O atoms per nm² (what changes is the conductor)", "O between two crystals of Al(111) (what changes is its amount)"], "method": {"structure": "Plane-wave PAW r²SCAN in our DFT code, at 0 K, with a smooth cutoff centred on 540 eV and no spin–orbit coupling. The slab has 99 atoms and 62 Å², with vacuum beyond it and a dipole correction. Its crystals share one plane lattice, at which each bulk was relaxed along the normal. Each lead's outer planes keep that bulk's spacing, and the upper ones move as one block. The rest was relaxed with 12 k-points in the plane and 0.2 eV of Gaussian smearing, without spin.", "search": "The learned potentials PET-MAD-XS and PET-MAD proposed forms, in 1,620 relaxations and short anneals. Those varied each crystal's translation and twin, the foreign atoms' places, and the number of each lead's atoms at its face (by whole formula units), which come from or go to its bulk. 3 of 4 independent searches ended within 0.01 J/m² of PET-MAD's lowest. r²SCAN relaxed 13 forms, and the lowest that kept both leads' crystals whole is given. The faces, their orientation and the repeat were chosen, and the foreign atoms were kept at the join and from forming a gas's molecules, so their loss wasn't tried.", "resistance": "Landauer transmission at zero bias between two semi-infinite perfect crystals, from plane-wave PAW DFT in our DFT code, in r²SCAN, PBEsol and LAK (the meta-GGA of Lebeda, Aschebrock and Kümmel), all on one structure. The junction's potential comes from a slab of 189 atoms, with about 15 Å or more of each crystal, k-points that span 38 Å or more, a Gaussian smearing of 0.1 eV and no search for lower electronic states. Each crystal's potential comes from a bulk run of its own. The plane waves fade out smoothly around 540 eV in r²SCAN, 510 eV in PBEsol and 570 eV in LAK. The conductance per area, G, is averaged over the electrons' energies at 300 K, with the atoms at rest, and is summed over 601 inequivalent k-points in r²SCAN, which the program refined. With G₁ and G₂ the perfect crystals' ballistic conductances, the specific resistance is 1/G − (1/G₁ + 1/G₂)/2, a formula that takes the arriving electrons' directions to be randomised. 1 fΩ m² is 10⁻¹⁵ Ω m².", "adhesion": "The work of separation is the least that was found for a cut at the join, with the foreign atoms free to take any place on either face, so a fast crack may need more. The leads' atoms only relax after each such move, though that can rebuild a face. None comes from or goes to the bulk on parting, so the faces keep any vacancies of the join. The potentials relaxed 1,118 partings, and r²SCAN their best 6. Those came from two independent searches, whose works differed by 0.02 J/m² (2.9%). They tried other places for the foreign atoms only in cuts that ran among them or within about a plane of the nearest, though then from any depth, and only relaxed the other cuts. Each half keeps the stack's plane lattice, and was shaken and relaxed by r²SCAN, with no other search for reconstructions. The energies are single points with 28 k-points and 0.15 eV of smearing, extrapolated to none, each with a search for lower electronic states, which tries other magnetic orders in r²SCAN only. PBEsol and RPBE use r²SCAN's structures, scaled evenly to their own mean volume of the two leads."}, "checks_and_errors": {"resistance": "This method missed its lab check. On sharp joins of 27 pairs of elemental metals, the main method differed from the resistances measured in cold, mostly sputtered multilayers by a factor of 1.8 on average, with 16 too high, and several off by over threefold. A magnet counted by a quarter of the sum of its two spins' resistances. Without the 4 pairs that mix most in those samples the mean factor was 1.6. Where two pairs' measurements differ by over 75%, it ordered them rightly 83% of the time. Through a layer of h-BN it was many orders of magnitude under the one measurement, whose transferred sheet may not have been in clean contact. We found no usable measurement for a conducting liner, a residue or a compound's join. As a second code, SIESTA with TBtrans repeated 88 of our smaller junctions in PBEsol, on the same structures and by the same formula. Of those, 53 had a liner or residue, and 81 were drawn at random. It gave no result on 2 more. It hadn't finished 2 more. Our DFT code's whole resistance differed from SIESTA's by a median 1.9%, and by at most 17%.", "adhesion": "Works of adhesion missed our lab check, on 12 similar pairs, nearly all with Cu. Clean cells at 0 K differed from the measurements, most of which were made hot, by 99% of their size on average (10 too high).", "our_tests_of_these_stacks": "In 12 stacks, longer leads with refined k-points moved the resistance by under 4%, but by 9% through graphene. In eight, denser k-points moved the work by under 1%. The structure is far less sure. Nearly tied forms have differed twofold in resistance. In ten such joins a repeat of 1.6 to 2 times the area, with nearly the same amount, changed the resistance by a median 11% and by up to 33%. It changed the work by a median 11% and by up to 43%, except that the weakest join's doubled. Those changes include any misses of the searches. In 12 drawn at random, a search of twice the effort from another seed ended over 0.01 J/m² lower twice and higher twice, by up to 0.09 J/m² (about 4% of a typical work). ", "limits": "A join with foreign atoms is in the lowest form that was found with the conductors' faces free to rearrange, and not as a process would leave it. Leads of one conductor are aligned or twinned, so their clean join has no ordinary grain boundary and little or no resistance, whereas two conductors' has its own. The repeat is too small for wide islands. Semilocal functionals can make an oxide or a halide conduct too well."}, "layers_in_r²SCAN": {"lower Al": {"crystal": "fcc", "surface_cells": 9, "principal_strains_in_the_plane_percent": [0.0, 0.0], "strain_along_the_normal_percent": 0.0}, "O": {"atoms": {"O": 9}, "atoms_per_nm2": 14.5, "range_of_their_heights_A": 0.29}, "upper Al": {"crystal": "fcc", "surface_cells": 9, "principal_strains_in_the_plane_percent": [0.0, 0.0], "strain_along_the_normal_percent": 0.0, "least_angle_between_its_closest_rows_and_those_of_the_crystal_below_deg": 0, "orientation": "the lower lead's, turned by 180° about the normal"}, "the_conductor's_atoms_at_the_join_beyond_two_perfect_faces": 0}, "resistance": {"by_method": {"r²SCAN": {"specific_resistance_fOhm_m2": 8.38, "conductance_per_fOhm_m2": 0.11, "perfect_crystal's_ballistic_conductance_per_fOhm_m2": 1.4, "percent_of_channels_reflected": 92.1, "program's_estimate_of_the_k_sum's_error_in_the_conductance_percent": 0.9}, "PBEsol": {"specific_resistance_fOhm_m2": 6.45, "conductance_per_fOhm_m2": 0.1404, "perfect_crystal's_ballistic_conductance_per_fOhm_m2": 1.48, "percent_of_channels_reflected": 90.5, "change_in_the_resistance_on_every_other_k_point_percent": -1.5}, "LAK": {"specific_resistance_fOhm_m2": 9.65, "conductance_per_fOhm_m2": 0.09635, "perfect_crystal's_ballistic_conductance_per_fOhm_m2": 1.37, "percent_of_channels_reflected": 93.0, "program's_estimate_of_the_k_sum's_error_in_the_conductance_percent": 0.9}}, "range_across_methods_as_percent_of_their_mean": 39.3, "what_it_adds_to_a_via_of_10_by_10_nm_in_r²SCAN_ohm": 83.8}, "adhesion": {"the weakest cut": {"work_of_separation_J_m2": {"r²SCAN": 0.69, "PBEsol": 0.6, "RPBE": 0.32}, "O_atoms_on_each_half": {"lower": 0, "upper": 9}, "outer_layers_of_each_relaxed_half_ending_at_its_face": {"lower": "9 Al / 9 Al", "upper": "9 Al / 9 Al / 9 O"}, "work_functions_of_the_parted_faces_in_r²SCAN_eV": {"lower half": 4.09, "upper half": 4.95}}}, "other_low_forms": [{"r²SCAN_energy_over_the_given_form_J_m2": 0.01, "r²SCAN_specific_resistance_fOhm_m2": 9.21}, {"upper_lead's_orientation": "turned by 180° about the normal from the given form's", "r²SCAN_energy_over_the_given_form_J_m2": 0.03, "r²SCAN_specific_resistance_fOhm_m2": 8.59}], "with_copper_for_comparison": {"Cu(111) | about 15 O atoms per nm² | Cu(111)": {"specific_resistance_fOhm_m2": {"r²SCAN": 2.24, "PBEsol": 2.09, "LAK": 2.35}, "work_of_separation_J_m2": {"r²SCAN": 0.81, "PBEsol": 0.86}, "notes": ["On parting, 12 Cu of the leads moved by over 1 Å (up to 3.9), and the work includes whatever that rebuilding gains."]}}, "bonds_and_charges_in_r²SCAN": {"O": {"its_atoms": {"O": {"atoms": 9}}, "their_neighbours": {"O-O": {"shortest_A": 2.76}, "O-Al": {"shortest_A": 1.8, "within_2.24_A": {"for_each_atom": 3.0, "mean_A": 1.81}}}, "the_leads'_atoms_that_it_touches_beyond_that_range": {"Al": {"atoms": 9}}}, "the leads' deeper relaxed planes": {"lower Al": {"Al": {"atoms": 18}}, "upper Al": {"Al": {"atoms": 18}}}}, "notes": ["From the bottom up, the repeat's layers of atoms around the O are 9 Al / 5 Al / 9 O / 4 Al / 9 Al, with 2.4, 0.8, 0.8 and 2.4 Å between their mean heights. The plane there that the fewest bonds between the leads' atoms cross has 7% as many as in the lower crystal, counting a bond as fading from 2.91 to 3.25 Å.", "On parting, 5 Al of the leads moved by over 1 Å (up to 1.8), and the work includes whatever that rebuilding gains."], "structure": {"about": "The relaxed slab. Its first 18 atoms and its next 18 are perfect crystal, which the lower and the upper lead continue.", "cell_A": [[8.4739, 0.0, 0.0], [-4.237, 7.3386, 0.0], [0.0, 0.0, 36.0]], "atoms_A": [["Al", 2.825, 3.262, 8.806], ["Al", 1.412, 5.708, 8.806], ["Al", 4.237, 0.815, 8.806], ["Al", 5.649, 3.262, 8.806], ["Al", 4.237, 5.708, 8.806], ["Al", 7.062, 0.815, 8.806], ["Al", 0.0, 3.262, 8.806], ["Al", -1.412, 5.708, 8.806], ["Al", 1.412, 0.815, 8.806], ["Al", 1.412, 4.077, 6.5], ["Al", 0.0, 6.523, 6.5], ["Al", 2.825, 1.631, 6.5], ["Al", 4.237, 4.077, 6.5], ["Al", 2.825, 6.523, 6.5], ["Al", 5.649, 1.631, 6.5], ["Al", -1.412, 4.077, 6.5], ["Al", -2.825, 6.523, 6.5], ["Al", 0.0, 1.631, 6.5], ["Al", 4.237, 4.129, 26.854], ["Al", 5.649, 1.682, 26.854], ["Al", 2.825, 6.575, 26.854], ["Al", 1.412, 4.129, 26.854], ["Al", 2.825, 1.682, 26.854], ["Al", 0.0, 6.575, 26.854], ["Al", -1.412, 4.129, 26.854], ["Al", 0.0, 1.682, 26.854], ["Al", -2.825, 6.575, 26.854], ["Al", 2.825, 4.944, 29.16], ["Al", 4.237, 2.498, 29.16], ["Al", 5.649, 0.052, 29.16], ["Al", 0.0, 4.944, 29.16], ["Al", 1.412, 2.498, 29.16], ["Al", 2.825, 0.052, 29.16], ["Al", -2.825, 4.944, 29.16], ["Al", -1.412, 2.498, 29.16], ["Al", 0.0, 0.052, 29.16], ["Al", 6.944, 0.756, 15.868], ["Al", 5.642, 3.307, 15.802], ["Al", 4.376, 5.8, 17.42], ["Al", 1.403, 0.862, 15.766], ["Al", -0.035, 3.164, 17.422], ["Al", -1.257, 5.707, 15.867], ["Al", 4.118, 0.956, 17.418], ["Al", 2.782, 3.459, 15.871], ["Al", 1.416, 5.758, 17.59], ["Al", 5.645, 1.623, 13.464], ["Al", 4.216, 4.114, 13.46], ["Al", 2.818, 6.538, 13.388], ["Al", 0.004, 1.664, 13.391], ["Al", -1.386, 4.114, 13.464], ["Al", -2.84, 6.545, 13.38], ["Al", 2.835, 1.645, 13.385], ["Al", 1.408, 4.113, 13.406], ["Al", 0.01, 6.542, 13.402], ["Al", 4.245, 2.482, 11.127], ["Al", 2.827, 4.909, 11.109], ["Al", 5.653, 0.031, 11.113], ["Al", -1.425, 2.469, 11.13], ["Al", -2.82, 4.903, 11.126], ["Al", -0.002, 0.025, 11.107], ["Al", 1.411, 2.47, 11.117], ["Al", -0.008, 4.918, 11.111], ["Al", 2.826, 0.02, 11.109], ["Al", -0.006, 1.702, 19.861], ["Al", -2.825, 6.572, 19.852], ["Al", -1.438, 4.129, 19.929], ["Al", 5.665, 1.706, 19.931], ["Al", 2.836, 6.601, 19.898], ["Al", 4.25, 4.116, 19.934], ["Al", 2.832, 1.683, 19.852], ["Al", -0.03, 6.578, 19.902], ["Al", 1.436, 4.107, 19.91], ["Al", -1.398, 2.504, 22.223], ["Al", 0.009, 0.053, 22.21], ["Al", -2.828, 4.965, 22.22], ["Al", 4.231, 2.489, 22.228], ["Al", 5.645, 0.052, 22.211], ["Al", 2.825, 4.961, 22.212], ["Al", 1.405, 2.499, 22.211], ["Al", 2.825, 0.07, 22.205], ["Al", 0.006, 4.945, 22.216], ["Al", 5.649, 3.322, 24.542], ["Al", 7.061, 0.876, 24.554], ["Al", 4.236, 5.767, 24.536], ["Al", 2.824, 3.324, 24.55], ["Al", 4.236, 0.872, 24.54], ["Al", 1.412, 5.766, 24.537], ["Al", 0.002, 3.317, 24.536], ["Al", 1.413, 0.877, 24.557], ["Al", -1.406, 5.769, 24.548], ["O", 1.405, 2.495, 16.542], ["O", -2.761, 4.947, 16.56], ["O", 2.858, 4.996, 16.806], ["O", 0.032, 4.881, 16.82], ["O", 7.031, 2.436, 16.563], ["O", 4.193, 2.544, 16.569], ["O", -0.009, 0.04, 16.539], ["O", 5.577, 0.048, 16.806], ["O", 2.824, 0.045, 16.53]]}, "run_times": ["r²SCAN relaxation of a bulk crystal, in our DFT code (1 atoms): 6 s on 16 vCPUs (Intel Xeon).", "r²SCAN relaxation of the bulk crystals on their common plane lattice, in our DFT code (1 atoms): 12 s on 16 vCPUs (Intel Xeon).", "search for the stack's forms with the learned potentials PET-MAD-XS and PET-MAD, 4 runs (99 atoms): 1,489 to 3,830 s each on 16 vCPUs (AMD EPYC).", "r²SCAN relaxation of the stack, in our DFT code, 13 runs (96 to 99 atoms): 83 to 430 s each on 16 vCPUs (AMD EPYC, AMD EPYC 9755, Intel Xeon, Intel Xeon 6975P-C).", "r²SCAN single point of a strained bulk crystal, in our DFT code (1 atoms): 7 s on 16 vCPUs (Intel Xeon 6975P-C).", "r²SCAN single point, in our DFT code, 5 runs (36 to 99 atoms): 229 to 411 s each on 16 vCPUs (AMD EPYC, Intel Xeon 6975P-C).", "search for the weakest cut with the learned potentials PET-MAD-XS and PET-MAD, 2 runs (99 atoms): 275 to 428 s each on 16 vCPUs (AMD EPYC).", "r²SCAN relaxation of one of the parted halves, in our DFT code, 12 runs (36 to 63 atoms): 16 to 84 s each on 16 vCPUs (AMD EPYC, Intel Xeon, Intel Xeon 6975P-C).", "PBEsol relaxation of a bulk crystal, in our DFT code (1 atoms): 3 s on 16 vCPUs (AMD EPYC).", "PBEsol single point, in our DFT code, 3 runs (36 to 99 atoms): 156 to 291 s each on 16 vCPUs (Intel Xeon, Intel Xeon 6975P-C).", "RPBE relaxation of a bulk crystal, in our DFT code (1 atoms): 3 s on 16 vCPUs (AMD EPYC).", "RPBE single point, in our DFT code, 3 runs (36 to 99 atoms): 101 to 318 s each on 16 vCPUs (Intel Xeon, Intel Xeon 6975P-C).", "r²SCAN transmission in our DFT code, 5 runs (189 atoms): 56 to 215 s each on one H100.", "PBEsol transmission in our DFT code (189 atoms): 66 s on one H100.", "LAK transmission in our DFT code, 2 runs (189 atoms): 60 to 182 s each on one H100."]}